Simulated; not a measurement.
{"formula": "Pd2TiIn", "space_group": "Fm-3m", "property": "surface energy and work function", "of": {"face": "(1 0 0)", "termination": "half a plane of Pd, with TiIn at 1.60 Å beneath it as cut"}, "method": {"name": "r²SCAN on a slab", "program": "dft", "known_error": "In our r²SCAN tests, work functions were 0.2 eV too low on average and up to 0.7 (37 faces of 16 crystals), and five elements' mean surface energies within 21% of measurement; compounds' are untested."}, "notes": ["The surface stress is rough: in our test on one face of a metal, it went from 0.8 to 1.9 N/m with the mesh and the thickness.", "The cut leaves half of one plane on each side, and a face that ends in a whole plane can have very different values.", "The cut breaks 19.5 Pd–In (2.77 Å), 19.5 Pd–Pd (3.20 Å), 19.5 Pd–Ti (2.77 Å) and 9.8 Ti–In (3.20 Å) bonds per nm², for the two new faces together.", "The slab is bare and stoichiometric. A learned potential (PET-OMat) chose its cut and starting positions, from which r²SCAN relaxed it. A reconstruction may have been missed, and no other thickness was tried."], "caution": "The crystal's structure or ground state is in some doubt; see the notes after the results.", "values": {"surface_energy_J_per_m2": 1.79, "work_function_eV": 4.28, "tensile_surface_stress_averaged_over_directions_N_per_m": 2.6, "outer_atoms_move_out_from_slab_middle_A": {"Pd": -0.13}}, "structure": {"cell": {"a": 6.401}, "sites": [["Pd", "8c", 0.25, 0.25, 0.25], ["Ti", "4a", 0, 0, 0], ["In", "4b", 0.5, 0.5, 0.5]], "relaxed_in": "r²SCAN", "starting_structure": "a calculated one from the Materials Cloud three-dimensional crystals database, as copied in the data set Massive Atomic Diversity", "slab": {"atoms": 40, "thickness_A": 16.0, "surface_cell": {"a": 6.4, "b": 6.4, "gamma": 90.0}}}, "ground_state": {"method": "r²SCAN", "program": "dft", "energy_above_hull_meV_per_atom": 0, "magnetic_order": "none"}, "notes_on_the_results": {"notes": ["Another cut of this face gives 1.79 J/m², as the mean of its two sides.", "The remaining notes are on the crystal's structure and ground state.", "Learned potentials relaxed some other structures of this formula and put them higher, and DFT didn't calculate them, so one may still be lower."]}, "run_times": {"this_property": ["The learned potential PET-OMat, first guess at the structure, which DFT may not use (4 atoms): 6 s on 4 vCPUs (Intel Xeon).", "The learned potential PET-OMat, screening and relaxations of candidate slabs, 3 runs (at most 112 atoms): from 24 s (1 face) to 85 s (8 faces) on 16 vCPUs, summing to 2.3 min.", "r²SCAN relaxation in a fixed cell, 6 runs (cell with vacuum): from 18 s (16 atoms, 64 k-points, 5 steps) to 76 s (32 atoms, 40 k-points, 5 steps) on 16 vCPUs (AMD EPYC), summing to 4.6 min.", "r²SCAN single point, 5 runs (cell with vacuum): from 21 s (20 atoms, 144 k-points) to 76 s (32 atoms, 84 k-points) on 16 vCPUs (AMD EPYC), summing to 3.9 min.", "r²SCAN single point, 6 runs: from 27 s (4 atoms, 3,024 k-points) to 99 s (8 atoms, 1,512 k-points) on 4 vCPUs (AMD EPYC), summing to 5.4 min.", "Together these used 3.2 vCPU-hours.", "These runs were for 6 cuts of its faces together."]}}